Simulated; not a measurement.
{"formula": "WMoSe4", "space_group": "Cmm2", "property": "spontaneous polarisation and its reversal", "method": {"name": "r²SCAN+rVV10, with a search for a non-polar structure from which the Berry phase could be followed, at 0 K", "program": "The DFT code, with our own scripts for that search", "known_error": "In our tests on eight crystals a second program repeated the reference's energy within about 4 meV per atom, but those references all had sound paths to their crystals, and lay less than 200 meV per atom above them."}, "notes": ["The reference was relaxed with its symmetry held, and is given with its own axes, origin and order of sites.", "The values leave out spin–orbit coupling."], "caution": "Some of these results are doubtful; see the notes after them.", "values": {"spontaneous_polarisation_μC_per_cm2": null, "switching_barrier_upper_bound_meV_per_atom": null, "polar_well_depth_upper_bound_meV_per_atom": null, "ideal_switching_field_upper_bound_MV_per_cm": null, "reference_energy_above_the_crystal_meV_per_atom": 787, "reference_structure": {"space_group": "Cmmm", "cell": {"a": 3.13, "b": 13.804, "c": 6.039}, "sites": [["W", "2a", 0, 0, 0], ["Mo", "2c", 0.5, 0, 0.5], ["Se", "8n", 0, 0.1282, 0.2758]]}}, "structure": {"cell": {"a": 3.311, "b": 13.329, "c": 5.713}, "sites": [["W", "2a", 0, 0, 0], ["Mo", "2b", 0, 0.5, 0.4978], ["Se", "4e", 0, 0.1247, 0.3323], ["Se", "4e", 0, 0.3756, 0.8327]], "relaxed_in": "r²SCAN+rVV10", "starting_structure": "a calculated one from the Open Quantum Materials Database"}, "ground_state": {"method": "r²SCAN+rVV10", "program": "dft", "energy_above_hull_meV_per_atom": 6, "magnetic_order": "none"}, "notes_on_the_results": {"notes": ["No polarisation or barrier is given. The reference is a non-polar structure halfway to the reversed crystal, but it has no gap, or one under 0.15 eV, in r²SCAN+rVV10 (whose gaps are usually too narrow). Each atom is taken straight to a nearby place of its kind in the reversed copy, so routes on which a group turns far, and most on which layers slide, aren't tried.", "Another reference, in space group Cmmm, lies 978 meV per atom above the crystal. It gives no polarisation, since it has no gap, or one under 0.15 eV, in r²SCAN+rVV10 (whose gaps are usually too narrow).", "The reference lies so high that it says little of how firmly the crystal is polar, and no depth is given for the polar well.", "The remaining notes are on the crystal's structure and ground state.", "Another structure of this formula, one from the Materials Project in space group P-6m2, lies 5 meV per atom below the crystal.", "At its size, the gap in r²SCAN+rVV10 is typically 20 to 40% too narrow, by our tests, and can be under half the real one."]}, "run_times": {"this_property": ["r²SCAN+rVV10 relaxation, 2 runs (6 atoms, 80 k-points): 21 s (13 steps) and 23 s (14 steps) on 4 vCPUs (AMD EPYC).", "r²SCAN+rVV10 relaxation, 4 runs (6 atoms): from 12 s (640 k-points, 7 steps) to 20 s (864 k-points, 7 steps) on 16 vCPUs (AMD EPYC), summing to 61 s.", "Together these used 19 vCPU-minutes."]}}